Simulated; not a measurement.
{"formula": "InP0.933N0.067", "space_group": "P6_3mc", "property": "random alloy", "of": {"alloy": "InP1-xNx", "x": 0.067}, "method": {"name": "r²SCAN+rVV10 on a special quasirandom cell of 120 atoms, at 0 K and without the entropy of mixing; the gap is HSE06's without spin–orbit coupling, self-consistent on one k-point, plus what a dense mesh adds in the end members, and with degenerate band edges averaged", "program": "The DFT code, and icet 4.0 for the arrangement", "known_error": "In our tests on 14 alloys of tetrahedral semiconductors, the gap (with spin–orbit coupling, where that was calculated) was on average 0.2 eV narrower than the measured one (mostly at low temperature)."}, "notes": ["The gap with spin–orbit coupling is HSE06's, less the 0.02 eV that the coupling takes from the end members' gaps in r²SCAN+rVV10, in proportion.", "In our tests two codes' mixing energies differed by up to 1.3 meV per atom, which here would be 0.04 eV in the interaction parameter.", "The cell holds only 4 N atoms, so it is a rough stand-in for a random alloy, above all for the bowing.", "The distances are means over each shared site's 4 nearest atoms."], "structure": {"cell": {"a": 4.109, "c": 6.748}, "sites": [["In", "2b", "1/3", "2/3", 0], [{"P": 0.933, "N": 0.067}, "2b", "1/3", "2/3", 0.3745]], "relaxed_in": "r²SCAN+rVV10", "starting_structure": "one between the relaxed InP and InN, both begun in the structure of InP, which is a calculated one from the Open Quantum Materials Database"}, "values": {"band_gap_eV": 1.04, "band_gap_with_spin_orbit_eV": 1.02, "gap_type": "direct", "valence_top_at": "Γ", "conduction_bottom_at": "Γ", "bowing_at_this_x_eV": 6.27, "end_members_gaps_in_this_structure_eV": {"InP": 1.48, "InN": 0.71}, "mixing_energy_meV_per_atom": 26.0, "interaction_parameter_eV_per_shared_site": 0.835, "formation_energy_eV_per_atom": -0.309, "density_g_per_cm3": 4.87, "volume_Å3_per_atom": 24.66, "volume_above_vegards_law_percent": -0.2, "mean_nearest_neighbour_distances_Å": {"In–P": 2.54, "In–N": 2.24}}, "ground_state": {"method": "r²SCAN+rVV10", "program": "dft", "energy_above_hull_meV_per_atom": 42}, "notes_on_the_results": {"notes": ["Among measured and predicted phases the hull is of InP (F-43m), In3P7N12 (R3m) and In, and lies 16 meV per atom below the end members in this structure, from which the mixing energy is taken.", "The structure is the supercell's average, in InP's symmetry, and the atoms lie up to 0.40 Å from its sites. A learned potential took the relaxation's first steps, and DFT finished it.", "The formation energy is relative to fcc In, N₂ molecules and black P (measured enthalpies usually start from red P or else from white P, which lies higher)."]}, "run_times": {"this_property": ["r²SCAN+rVV10 single point, 2 runs (4 atoms): 7 s (144 k-points, spin-polarised) and 7 s (486 k-points) on 4 vCPUs (Intel Xeon).", "r²SCAN+rVV10 relaxation (4 atoms, 144 k-points, 4 steps): 11 s on 4 vCPUs (AMD EPYC 7R43).", "r²SCAN+rVV10 single point with band energies, 2 runs (4 atoms, 144 k-points): 7 s (bands at 3 k-points) and 8 s (bands at 64 k-points) on 4 vCPUs.", "The learned potential PET-MAD, first guess at the structure, which DFT may not use (4 atoms): 9 s on 4 vCPUs (AMD EPYC).", "r²SCAN+rVV10 single point, 5 runs (4 atoms): from 6 s (600 k-points, light settings) to 10 s (240 k-points) on 4 vCPUs (AMD EPYC), summing to 39 s.", "r²SCAN+rVV10 relaxation (4 atoms, 847 k-points, 5 steps): 11 s on 4 vCPUs (AMD EPYC).", "r²SCAN+rVV10 relaxation, 2 runs: 9 s (4 atoms, 4,332 k-points, 2 steps) and 2.5 min (120 atoms, 2×2×2 k-mesh, 5 steps) on 16 vCPUs (AMD EPYC).", "r²SCAN+rVV10 single point with band energies, 4 runs (4 atoms): from 5 s (30 k-points, bands at 1 k-point) to 10 s (847 k-points, bands at 300 k-points) on 4 vCPUs (AMD EPYC), summing to 27 s.", "r²SCAN+rVV10 single point with band energies (120 atoms, 1 k-point, bands at 1 k-point): 30 s on 16 vCPUs (AMD EPYC).", "The learned potential PET-MAD, relaxations of the shaken end members, with the choice of their supercell (120 atoms): 64 s on 4 vCPUs (AMD EPYC).", "HSE06 single point with band energies, 4 runs (4 atoms, bands at 1 k-point): from 8 s (30 k-points) to 14 s (320 k-points) on 16 vCPUs (AMD EPYC), summing to 44 s.", "icet and the learned potential PET-MAD, search for a special quasirandom structure, and its relaxation to start DFT from (120 atoms): 47 s on 4 vCPUs (AMD EPYC).", "r²SCAN+rVV10+SOC single point with band energies, 2 runs (4 atoms, 30 k-points, bands at 1 k-point): 8 to 10 s each on 4 vCPUs (AMD EPYC).", "HSE06 single point with unfolded bands (120 atoms, 1 k-point, bands at 1 k-point): 28 min on 32 vCPUs (AMD EPYC).", "Together these used 16 vCPU-hours.", "Its runs, timed or not, include those on its pure end members."]}}